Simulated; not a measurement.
{"formula": "Li3Mn2USe6", "space_group": "C2/m", "property": "magnetic ordering temperature, exchange couplings and magnons", "method": {"name": "r²SCAN fit to collinear orders' energies, with a classical Monte Carlo", "program": "The DFT code and UppASD 6.0.2", "known_error": "On insulators in our tests, it came within a quarter of the measured ordering temperature for 8 of 17, and was mostly too high."}, "notes": ["These values belong to the calculated collinear order, which may well not be the real one, and another order would have others.", "The Curie–Weiss temperature is much rougher than an ordering temperature, and can have the wrong sign where couplings compete.", "For Cr, Mn, Fe and Ni, r²SCAN's couplings are about 1.2 to 2.2 times too strong (judging by Alaei et al., arXiv:2504.15764). Classical spins order too low, which partly hides that in the temperature.", "The remaining notes are on the crystal's structure and ground state.", "A partly filled 5f shell has several states in r²SCAN, and a calculation can end in one that is up to 0.1 eV per atom above the lowest, with another gap and another ranking of the magnetic orders.", "The ground state's moments on uranium are the spins alone, without the orbital moments that spin–orbit coupling brings. The real moments on uranium, and their order, may be quite different, or they may vanish.", "r²SCAN puts the filled 5f levels of uranium too high and the empty ones too low, so the real gap may be much wider than r²SCAN's.", "r²SCAN can choose the wrong magnetic order, or give one to a crystal that really has none."], "caution": "Some of these results are doubtful; see the notes after them.", "values": {"curie_temperature_K": null}, "structure": {"cell": {"a": 6.713, "b": 11.625, "c": 6.808, "beta": 109.13}, "sites": [["Li", "2a", 0, 0, 0], ["Li", "4g", 0, 0.3367, 0], ["Mn", "4h", 0, 0.1673, 0.5], ["U", "2d", 0, 0.5, 0.5], ["Se", "4i", 0.2424, 0, 0.7432], ["Se", "8j", 0.2498, 0.1692, 0.2551]], "relaxed_in": "r²SCAN", "starting_structure": "a calculated one from the Alexandria database"}, "ground_state": {"method": "r²SCAN", "program": "dft", "energy_above_hull_meV_per_atom": 0, "magnetic_order": "ferromagnetic", "kind_of_order_is_decided_in_this_method": false}, "notes_on_the_results": {"notes": ["The fit is too poor for any of the figures below to be given as a value. Such a misfit comes from couplings of more than two spins, from orbitals that are filled differently in different orders, or from longer couplings than could be fitted.", "The couplings are from the energies of collinear orders, with the relaxed crystal held. 33 runs were made, in cells of up to 24 atoms, of which 6 are left out, for moments that changed their sizes or directions. The k-meshes have 40 to 84 points.", "They are fitted to E = −Σ J e·e over pairs of unit vectors, so a positive J favours parallel spins. There are 8 couplings, out to 6.8 Å, which take in those of longer bonds. Of the couplings, 5 are too small to tell from none, and taken as none. The fit has no separate term for 4 bonds within that reach, the shortest at 6.71 Å, so their couplings are either missing or taken in by others. The fit misses the energies by 3.5 meV per spin, where those energies span 22 meV per spin. The spins are Mn 4.7 and U 1.7 μB, as their shares of the net moment when all are parallel. Spin–orbit coupling is left out, and the functional describes the f moments of U badly, so what follows may be far from the truth.", "The chief couplings in meV, each with the first atom's number of such neighbours: Mn–Mn +4.27 (2 at 3.87 Å), +4.08 (2 at 6.71 Å), +3.57 (4 at 6.71 Å).", "All of one atom's couplings add up to: Mn +31.0, U 0.00 meV.", "In the model this order is stable against every small turn, so no spiral, canting or other order lies lower.", "In a classical Monte Carlo (UppASD) it orders at 71 K, against 120 K in mean field. In one direction its order has next to no stiffness, since its layers or chains are hardly coupled or since couplings cancel, and a lone layer or chain of such spins never quite orders. So the Monte Carlo's figure is only an estimate: the temperature at which the order spreads across the finite sample that was simulated, or across one of its layers. Whether and where the real crystal orders would depend on its anisotropy and on quantum fluctuations, which are left out. The Curie–Weiss temperature is +113 K for these classical spins.", "Magnons, by UppASD's linear spin-wave theory without anisotropy: their band is 20 meV wide, and some spins twist almost freely, at least in one direction, so no stiffness is given for the long waves.", "With the same couplings, quantum spins that all had one S would have mean-field and Curie–Weiss temperatures (S + 1)/S times as large as these classical ones. But the model's moments differ in size, and if the real spins do too, no such factor holds.", "The remaining notes are on the crystal's structure and ground state.", "The magnetic order is undecided, since the lowest states are too close to rank with confidence.", "The gap depends on the order: in r²SCAN and on the same k-points, another state, with opposed spins and no net moment, has a gap that is 0.16 eV wider."]}, "run_times": {"this_property": ["r²SCAN single point, 30 runs (24 atoms, spin-polarised): from 10 s (40 k-points) to 1.9 min (50 k-points) on 16 vCPUs, summing to 17 min.", "r²SCAN single point, 3 runs (12 atoms, 84 k-points, spin-polarised): 59 to 85 s each on 4 vCPUs (Intel Xeon), summing to 3.4 min.", "UppASD, classical Heisenberg Monte Carlo temperature scan with the model's ground state and spin waves (3 spins and 8 couplings per cell, supercells of some thousands of spins): 42 s on 16 vCPUs (AMD EPYC).", "Together these used 4.9 vCPU-hours."]}}